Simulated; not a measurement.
{"formula": "KBe2MoF8", "space_group": "R-3", "property": "magnetic ground state among collinear orders", "method": {"name": "r²SCAN+U (U = 2.7 eV on Mo)", "program": "dft", "known_error": "On oxides and halides with a U in our tests, it told rightly whether a magnet has a net moment or is an antiferromagnet in 158 of 184, missed measured ordered moments by 0.3 μB on average, and gave an order to 10 of 11 that really have none. Its competing phases and elements may have used any of our builds. Put on one zero, their energies agreed within 0.13 meV per atom in nine of ten, but about one magnetic run in fifty ended in another state."}, "notes": ["The moments are spins alone, and a site's is that within a sphere whose radius is about 0.4 of its atom's shortest bond. That holds only a third to three quarters of a 4d or 5d ion's spin.", "The gap in r²SCAN+U may be too narrow, but a U on Mo or W can also open a gap in a crystal that is really a metal."], "caution": "Some of these results are doubtful; see the notes after them.", "structure": {"cell": {"a": 4.836, "c": 23.015}, "sites": [["K", "3a", 0, 0, 0], ["Be", "6c", 0, 0, 0.2465], ["Mo", "3b", 0, 0, 0.5], ["F", "6c", 0, 0, 0.3104], ["F", "18f", 0.0113, 0.3075, 0.2206]], "relaxed_in": "r²SCAN+U (U = 2.7 eV on Mo)", "starting_structure": "a calculated one from the Alexandria database"}, "values": {"magnetic_order": "ferromagnetic", "kind_of_order_is_decided_in_this_method": false, "net_moment_μB_per_formula_unit": 3.0, "magnetisation_T": 0.22, "site_moments_μB": {"Mo": 1.78}, "list_of_orders": [{"order": "spins opposed in 2/3 of the Mo–Mo pairs at 4.84 Å and 1/3 at 8.16 Å", "energy_meV_per_magnetic_atom": -0.2}, {"order": "spins opposed in 2/3 of the Mo–Mo pairs at 4.84 Å and 2/3 at 8.16 Å", "energy_meV_per_magnetic_atom": -0.2}, {"order": "parallel spins", "energy_meV_per_magnetic_atom": 0}, {"order": "spins opposed in none of the Mo–Mo pairs at 4.84 Å and all at 8.16 Å", "energy_meV_per_magnetic_atom": 0.0}]}, "ground_state": {"method": "r²SCAN+U", "program": "dft", "energy_above_hull_meV_per_atom": 10}, "notes_on_the_results": {"notes": ["By their coarse meshes of k-points, the list's energies can be several meV off.", "The lowest orders that were compared lie within 1 meV per magnetic atom of each other, so in this method the crystal would order only below about 10 K, if at all, unless other pairs of spins couple more strongly.", "The magnetic order is undecided, since the lowest states are too close to rank with confidence. One of them has opposed spins and no net moment, and the values are for another.", "No state is clearly lower than this one, of those found from five collinear starts. The list's distances and energies, per Mo, are from rougher runs with fewer k-points, on the structure relaxed from parallel spins. With the full k-points, and relaxed only where that promised a gain, the best other state lies 0.2 meV per Mo lower. That is so slight that parallel spins are shown by convention. The gap depends on the order: in r²SCAN+U and on the same k-points, another state, with opposed spins and no net moment, has a gap that is 0.06 eV wider. The list leaves out the state without moments, which lies at +3250."]}}